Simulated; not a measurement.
{"formula": "Mn5Ge2", "space_group": "Ibam", "property": "relaxed structure and formation energy", "method": {"name": "r²SCAN", "program": "dft", "known_error": "On magnetic metals in our tests, it missed measured formation enthalpies by 0.08 eV per atom and volumes by 2% on average."}, "notes": ["The hull is built from a list of measured and predicted phases of these elements, in the same method. Most of those were relaxed by a learned potential and then loosely by DFT, which in a few left the potential's cell as it was.", "In our tests the cohesive energies of 22 transition metals missed by 0.4 eV per atom on average, and a compound carries its elements' errors in proportion.", "The states at the Fermi level are averaged over about 0.1 eV.", "A label such as Mn1 counts that element's sites, in the structure's order.", "The formation energy is relative to antiferromagnetic δ-Mn (lower in r²SCAN than its usual form) and diamond Ge.", "r²SCAN can give a metal moments that are too large, or that the real one lacks, and can choose the wrong order.", "r²SCAN's large moments on Mn made several metals' volumes over 5% too large in our tests."], "caution": "Some of these results are doubtful; see the notes after them.", "values": {"formation_energy_eV_per_atom": -0.169, "energy_above_hull_meV_per_atom": 0, "cohesive_energy_eV_per_atom": 3.58, "band_gap_eV": 0.0, "states_at_fermi_level_per_eV_per_atom": 0.62, "unenhanced_sommerfeld_coefficient_mJ_per_K2_per_mol_of_atoms": 1.47, "density_g_per_cm3": 6.84, "volume_Å3_per_atom": 14.56, "magnetic_order": "ferrimagnetic", "kind_of_order_is_decided_in_this_method": true, "net_moment_μB_per_formula_unit": 2.41, "dimensions_of_bonding": 3, "is_polar": false, "nearest_neighbours_Å": {"Mn–Ge": 2.57}, "neighbours": {"Mn1": "4 Ge at 2.62 Å and 8 Mn (4 at 2.66, 2 at 2.69 and 2 at 2.80 Å) [cuboctahedron]", "Mn2": "4 Ge (2 at 2.58 and 2 at 2.66 Å) and 9 Mn at 2.69 to 3.16 Å", "Mn3": "4 Ge (1 at 2.57, 1 at 2.61 and 2 at 2.72 Å) and 7 Mn (6 at 2.66 to 2.90 and 1 at 3.27 Å)", "Ge": "10 Mn at 2.57 to 2.72 Å"}, "shortest_distances_of_other_pairs_Å": {"Ge–Ge": 3.89}, "lowest_mixture_of_other_formulas": [{"formula": "Mn3Ge", "space_group": "Pm-3m", "share_of_atoms": 0.714, "formation_energy_eV_per_atom": -0.132, "structure_is_from": "the Materials Project"}, {"formula": "Mn5Ge3", "space_group": "P6_3/mcm", "share_of_atoms": 0.286, "formation_energy_eV_per_atom": -0.193, "structure_is_from": "the Materials Project"}], "energy_above_that_mixture_meV_per_atom": -19}, "measured": ["Measured on Mn5Ge2 (κ, low-temperature phase): saturation moment per atom 0.14 μB (100 K, N-type ferrimagnet, compensation point 395 K)."], "structure": {"cell": {"a": 6.264, "b": 12.098, "c": 5.38}, "sites": [["Mn", "4a", 0, 0, 0.25], ["Mn", "8g", 0, 0.2313, 0.25], ["Mn", "8j", 0.1833, 0.4038, 0], ["Ge", "8j", 0.2243, 0.6186, 0]], "relaxed_in": "r²SCAN", "before_relaxation": {"source": "a calculated one from the Materials Project", "space_group": "Ibam", "cell": {"a": 5.975, "b": 11.467, "c": 5.308}, "sites": [["Mn", "4a", 0, 0, 0.25], ["Mn", "8g", 0, 0.2305, 0.25], ["Mn", "8j", 0.2137, 0.3908, 0], ["Ge", "8j", 0.214, 0.6164, 0]]}}, "notes_on_the_results": {"notes": ["DFT reaches this structure both by itself and after a learned potential has taken the relaxation's first steps. No distortion of lower symmetry was looked for, except any that an order of spins or orbitals brings, so the crystal may be unstable against one.", "Learned potentials relaxed some other structures of this formula and put them higher, and DFT didn't calculate them, so one may still be lower."]}, "run_times": {"relaxation_and_ground_state": ["r²SCAN single point, 2 runs (14 atoms, 48 k-points, spin-polarised): 47 to 65 s each on 4 vCPUs.", "r²SCAN single point, 69 runs (spin-polarised): from 18 s to 3.6 min (both of those: 14 atoms, 240 k-points, light settings) on 16 vCPUs, summing to 79 min.", "r²SCAN relaxation, 6 runs (spin-polarised): from 43 s (14 atoms, 75 k-points, 2 steps) to 8.0 min (28 atoms, 108 k-points, 8 steps) on 16 vCPUs, summing to 27 min.", "r²SCAN relaxation, with its SCF unconverged (14 atoms, 75 k-points, spin-polarised): 45 s on 16 vCPUs (AMD EPYC).", "r²SCAN single point with band energies (14 atoms, 432 k-points, bands at 171 k-points, spin-polarised): 69 s on 16 vCPUs (AMD EPYC).", "Together these used 29 vCPU-hours."]}}